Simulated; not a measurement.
{"formula": "La3Cu3Bi4", "space_group": "I-43d", "property": "piezoelectric response", "method": {"name": "r²SCAN+rVV10, from the Berry phases and stresses of strained cells, the Born charges and the vibrations at Γ, at 0 K, with the response to a field in r²SCAN", "program": "dft", "known_error": "In our tests of r²SCAN on three crystals like wurtzite, d₃₃ was 2 to 20% from the measured one, and a soft crystal's coefficients, or those whose electrons' and atoms' parts largely cancel, can be much further off."}, "notes": ["The coefficients are the independent ones of one domain, in Voigt's notation, with x along a and y in the plane of a and b. e is for a held strain, and d for a free crystal.", "The remaining notes are on the crystal's structure and ground state.", "The ground state's band edges weren't searched for again with spin–orbit coupling, so its gap with that may be too wide. The ground state's two gaps alone don't show whether spin–orbit coupling has inverted the bands.", "With spin–orbit coupling a gap in r²SCAN+rVV10 is usually too narrow, unless the bands are inverted, so it needn't be nearer the real one than the gap without."], "caution": "Some of these results are doubtful; see the notes after them.", "values": {"largest_longitudinal_e_C_per_m2": 0.4, "largest_longitudinal_d_pC_per_N": 4.2, "largest_shear_d_pC_per_N": 7.3, "size_of_hydrostatic_d_pC_per_N": 0.0, "largest_longitudinal_g_mV_m_per_N": 15.5, "largest_thickness_coupling_k2_percent": 0.4, "largest_shear_thickness_coupling_k2_percent": 0.9, "largest_clamped_film_e31f_C_per_m2": 0.36, "largest_harvesting_figure_GPa": 0.5, "e_C_per_m2": {"e14": -0.34}, "d_pC_per_N": {"d14": -7.3}, "elastic_constants_GPa": {"C11": 134, "C12": 39.0, "C44": 47.2}}, "structure": {"cell": {"a": 10.024}, "sites": [["La", "12a", 0.375, 0, 0.25], ["Cu", "12b", 0.875, 0, 0.25], ["Bi", "16c", 0.0805, 0.0805, 0.0805]], "relaxed_in": "r²SCAN+rVV10", "starting_structure": "a calculated one from the Materials Project"}, "ground_state": {"method": "r²SCAN+rVV10", "program": "dft", "energy_above_hull_meV_per_atom": 8, "magnetic_order": "none"}, "notes_on_the_results": {"notes": ["The longitudinal e is largest in size along [111], at −0.40 C/m². Of that, −0.08 comes from the electrons with the atoms held, and −0.32 from the atoms' shifts, to which the vibration at 119 cm⁻¹ (67% La and 33% Bi, by kinetic energy) gives −0.25.", "A plate's most nearly longitudinal thickness vibration has a coupling k² of up to 0.4%, with the plate's normal along [111]. Along it, the static permittivity with the cell held is 30.5, and the stiffness against stretching is 134 GPa. A shear thickness vibration's k² is up to 0.9%, with the normal along [110]. Its motion is along (x, y, z) = (0.00, 0.00, 1.00), with an e of 0.34 C/m² in size and a stiffness at zero field of 47.2 GPa. The static permittivity along that normal is 30.5.", "In a film that its substrate holds in the plane, the transverse coefficient e₃₁,f, which is the charge on its faces for a stretch in the plane, is up to 0.36 C/m² in size, with the film's normal along (x, y, z) = (0.38, 0.38, 0.84). With that normal, e₃₁,f is +0.36 C/m² for a stretch along (x, y, z) = (0.71, −0.71, 0.00), against +0.04 for one across that. Of the +0.36, +0.08 comes from the electrons with the atoms held, and +0.28 from the atoms' shifts, to which the vibration at 119 cm⁻¹ (67% La and 33% Bi, by kinetic energy) gives +0.23. The harvesting figure e₃₁,f²/ε is up to 0.5 GPa, with the normal along (x, y, z) = (0.38, 0.38, 0.85), where the film's relative permittivity is 30.6.", "In size, the largest longitudinal d is 4.2 pC/N, along [111]. The largest voltage coefficient g of a plate with electrodes on its faces, which is d over the free crystal's permittivity, both along its normal, is 15.5 mV m/N, along [111]. The largest shear coefficient of any cut is 7.3 pC/N in size, with the field along [001], and the shear in the plane normal to the field. The crystal isn't polar, so an equal pressure on all sides gives no polarisation.", "Spin–orbit coupling may invert the bands, and these values, which leave it out, could then be far off.", "The remaining notes are on the crystal's structure and ground state.", "In r²SCAN+rVV10, a gap as narrow as this crystal's is often half the real one, or less."]}, "run_times": {"this_property": ["r²SCAN+rVV10 finite-difference Γ-point phonons with their ground state (20 atoms, 5×5×5 k-mesh): 5.3 min on 16 vCPUs (AMD EPYC).", "r²SCAN DFPT permittivity and Born charges with their ground state (20 atoms, 5×5×5 k-mesh, further k-points of its own for the field's response): 2.4 min on 16 vCPUs (AMD EPYC).", "r²SCAN+rVV10 single point with Berry-phase polarisation, 3 runs (20 atoms, 6×6×6 k-mesh): 3.1 to 4.8 min each on 16 vCPUs (AMD EPYC), summing to 12 min.", "Together these used 5.2 vCPU-hours."]}}